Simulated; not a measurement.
{"series": "C on Ge's site in different crystals, at a charge of 0, as a scatterer of heat", "what_changes": "the host, in order of its own conductivity", "about": "These values are gathered from the members' own records, and the series may have further members that aren't given here. A pair of members is compared in the methods that have both. The methods disagree on it if two put it in opposite orders, each by more than any stated margin, and it's otherwise too close to tell if one is within that margin. Signs are counted likewise. A percentage is null where the mean size is within the margin. Agreement between methods doesn't show that they're right.", "quantities": [{"quantity": "the thermal resistivity that 1e20 defects per cm³ add at 300 K, in m K/kW", "methods_and_checks": ["Each value is from VASP's force constants in that method, our T-matrix for one defect, and phono3py's Boltzmann equation, with our own sum over the three lowest branches. HSE06 and PBEsol take part of their force constants from r²SCAN, so the three aren't independent. Scattering by free carriers is left out, and for dopants that give them the measured added resistivity is typically four times r²SCAN's. For other impurities r²SCAN's is typically off by a factor of 1.6, either way. Both missed our pass mark of 1.5. Defects nearly always lower the conductivity, so the tally of signs says little here."], "members": [{"member": "Ge", "r²SCAN": 5.13, "HSE06": 4.81, "PBEsol": 5.12}, {"member": "ordered SiGe", "r²SCAN": 5.43, "HSE06": 5.33, "PBEsol": 6.04}], "agreement": {"all methods": {"on_each_member's_sign": {"agree": 2, "disagree": 0}, "on_each_pair's_order": {"agree": 1, "disagree": 0}}, "HSE06 against r²SCAN": {"on_each_member's_sign": {"agree": 2, "disagree": 0}, "on_each_pair's_order": {"agree": 1, "disagree": 0}, "mean_difference": -0.21, "mean_absolute_difference_as_percent_of_the_mean_size": 4.0, "mean_absolute_difference_in_changes_between_members_as_percent_of_their_mean_size": 73.3}, "PBEsol against r²SCAN": {"on_each_member's_sign": {"agree": 2, "disagree": 0}, "on_each_pair's_order": {"agree": 1, "disagree": 0}, "mean_difference": 0.3, "mean_absolute_difference_as_percent_of_the_mean_size": 5.9, "mean_absolute_difference_in_changes_between_members_as_percent_of_their_mean_size": 206.7}}}, {"quantity": "the fall in the conductivity, as a mean over directions, at 300 K with 1e20 defects per cm³, in per cent", "methods_and_checks": ["Each value is from VASP's force constants in that method, our T-matrix for one defect, and phono3py's Boltzmann equation, with our own sum over the three lowest branches. HSE06 and PBEsol take part of their force constants from r²SCAN, so the three aren't independent. Scattering by free carriers is left out, and for dopants that give them the measured added resistivity is typically four times r²SCAN's. For other impurities r²SCAN's is typically off by a factor of 1.6, either way. Both missed our pass mark of 1.5. Defects nearly always lower the conductivity, so the tally of signs says little here."], "members": [{"member": "Ge", "r²SCAN": 22.9, "HSE06": 23.4, "PBEsol": 19.9}, {"member": "ordered SiGe", "r²SCAN": 41.0, "HSE06": 41.5, "PBEsol": 39.3}], "agreement": {"margin": 1.0, "all methods": {"on_each_member's_sign": {"agree": 2, "disagree": 0}, "on_each_pair's_order": {"agree": 1, "disagree": 0}}, "HSE06 against r²SCAN": {"on_each_member's_sign": {"agree": 2, "disagree": 0}, "on_each_pair's_order": {"agree": 1, "disagree": 0}, "mean_difference": 0.5, "mean_absolute_difference_as_percent_of_the_mean_size": 1.6, "mean_absolute_difference_in_changes_between_members_as_percent_of_their_mean_size": 0.0}, "PBEsol against r²SCAN": {"on_each_member's_sign": {"agree": 2, "disagree": 0}, "on_each_pair's_order": {"agree": 1, "disagree": 0}, "mean_difference": -2.35, "mean_absolute_difference_as_percent_of_the_mean_size": 7.4, "mean_absolute_difference_in_changes_between_members_as_percent_of_their_mean_size": 7.2}}}, {"quantity": "the guest's mean stiffness against being moved alone, as a change in per cent from that of the atom that it replaces", "methods_and_checks": ["Each value is from VASP's force constants in that method, our T-matrix for one defect, and phono3py's Boltzmann equation, with our own sum over the three lowest branches. HSE06 and PBEsol take part of their force constants from r²SCAN, so the three aren't independent. Scattering by free carriers is left out, and for dopants that give them the measured added resistivity is typically four times r²SCAN's. For other impurities r²SCAN's is typically off by a factor of 1.6, either way. Both missed our pass mark of 1.5."], "members": [{"member": "Ge", "r²SCAN": -3.0, "HSE06": 1.0, "PBEsol": 1.0}, {"member": "ordered SiGe", "r²SCAN": -2.0, "HSE06": 3.0, "PBEsol": 5.0}], "agreement": {"margin": 2.0, "all methods": {"on_each_member's_sign": {"agree": 0, "disagree": 0, "too_close_to_tell": 2}, "on_each_pair's_order": {"agree": 0, "disagree": 0, "too_close_to_tell": 1}}, "HSE06 against r²SCAN": {"on_each_member's_sign": {"agree": 0, "disagree": 0, "too_close_to_tell": 2}, "on_each_pair's_order": {"agree": 0, "disagree": 0, "too_close_to_tell": 1}, "mean_difference": 4.5, "mean_absolute_difference_as_percent_of_the_mean_size": 180.0, "mean_absolute_difference_in_changes_between_members_as_percent_of_their_mean_size": null}, "PBEsol against r²SCAN": {"on_each_member's_sign": {"agree": 0, "disagree": 0, "too_close_to_tell": 2}, "on_each_pair's_order": {"agree": 0, "disagree": 0, "too_close_to_tell": 1}, "mean_difference": 5.5, "mean_absolute_difference_as_percent_of_the_mean_size": 220.0, "mean_absolute_difference_in_changes_between_members_as_percent_of_their_mean_size": null}}}]}